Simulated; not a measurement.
{"formula": "Sr2Ru7B8", "space_group": "P4_2/m", "property": "Mössbauer parameters", "of": {"nucleus": "99Ru"}, "method": {"name": "r²SCAN", "program": "dft", "known_error": "In our tests its isomer shifts missed 11 measured ones by 0.06 mm/s on average, of a range of 1.9."}, "notes": ["The parameters are for atoms at rest. Velocities are for the γ ray of 89.4 keV. The coupling is eQVzz, for the excited level's tabulated quadrupole moment Q of +231 mb (Stone, IAEA, INDC(NDS)-0833, 2021). A site's number counts its element's sites in the structure's order.", "The isomer shift is against Ru metal, from the density at the nucleus by a straight line that is fitted to the measured shifts of 11 sites. Four of those are complex ions, which we calculated in salts of our own choice. We haven't compared this nucleus's calculated couplings with measured ones."], "structure": {"cell": {"a": 6.437, "c": 10.168}, "sites": [["Sr", "4j", 0.1091, 0.268, 0], ["Ru", "2e", 0, 0, 0.25], ["Ru", "4j", 0.4064, 0.7133, 0], ["Ru", "8k", 0.2062, 0.6049, 0.2565], ["B", "4h", 0.5, 0.5, 0.1587], ["B", "4i", 0, 0.5, 0.4115], ["B", "8k", 0.1029, 0.276, 0.3297]], "relaxed_in": "r²SCAN", "starting_structure": "a measured one from the Crystallography Open Database"}, "values": {"sites": {"Ru1": {"isomer_shift_mm_per_s": 0.05, "quadrupole_coupling_mm_per_s": 0.74, "Vzz_1e21_V_per_m2": 9.51, "asymmetry": 0, "Vzz_axis": "along c"}, "Ru2": {"isomer_shift_mm_per_s": -0.25, "quadrupole_coupling_mm_per_s": 0.23, "Vzz_1e21_V_per_m2": 2.92, "asymmetry": 0.18, "Vzz_axis": "at right angles to c"}, "Ru3": {"isomer_shift_mm_per_s": -0.31, "quadrupole_coupling_mm_per_s": 0.34, "Vzz_1e21_V_per_m2": 4.45, "asymmetry": 0.21, "Vzz_axis": "at 72° to its shortest bond (to B)"}}, "mean_isomer_shift_mm_per_s": -0.24}, "ground_state": {"method": "r²SCAN", "program": "dft", "energy_above_hull_meV_per_atom": 0, "magnetic_order": "none"}, "notes_on_the_results": {"notes": ["By Löwdin's projections, Ru1's d orbitals hold 7.26 electrons, and dxy + dx²−y² − (dxz + dyz)/2 − dz² is −0.47, with z along the axis of Vzz; Ru2's d orbitals hold 7.19 electrons, and dxy + dx²−y² − (dxz + dyz)/2 − dz² is −0.45, with z along the axis of Vzz; Ru3's d orbitals hold 7.21 electrons, and dxy + dx²−y² − (dxz + dyz)/2 − dz² is −0.23, with z along the axis of Vzz. These counts move charge from anions to cations, so they compare only between sites with like neighbours, and to about 0.03 electron. A positive imbalance makes Vzz more positive, but uneven p orbitals, which aren't counted, often outweigh it."]}, "run_times": {"this_property": ["r²SCAN single point with electric field gradients, 2 runs (34 atoms): 15 s (128 k-points) and 21 s (256 k-points) on 16 vCPUs (AMD EPYC).", "r²SCAN single point (34 atoms, 216 k-points): 30 s on 16 vCPUs (AMD EPYC).", "Together these used 18 vCPU-minutes."]}}